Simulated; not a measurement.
{"formula": "Y2Zn2In3", "space_group": "Cmcm", "property": "relaxed structure and formation energy", "method": {"name": "r²SCAN", "program": "dft", "known_error": "On alloys and other crystals with few anions or none in our tests, it missed measured formation enthalpies by 0.05 eV per atom and volumes by 1.5% on average. Its competing phases and elements may have used any of our builds. Put on one zero, their energies agreed within 0.13 meV per atom in nine of ten, but about one magnetic run in fifty ended in another state."}, "notes": ["A learned potential took the relaxation's first steps, and DFT finished it. No distortion of lower symmetry was looked for, except any that an order of spins or orbitals brings, so the crystal may be unstable against one.", "The hull is built from a list of measured and predicted phases of these elements, in the same method. Most of those were relaxed by a learned potential and then loosely by DFT, which in a few left the potential's cell as it was.", "In our tests the cohesive energies of 22 transition metals missed by 0.4 eV per atom on average, and a compound carries its elements' errors in proportion.", "The states at the Fermi level are averaged over about 0.1 eV.", "A label such as Y1 counts that element's sites, in the structure's order.", "The formation energy is relative to hcp Y (ferromagnetic in r²SCAN, unlike the real metal; the moments lower that metal by about 40 meV per Y atom), hcp Zn and tetragonal In.", "Our list of phases has no other structure of this formula, so none was compared."], "values": {"formation_energy_eV_per_atom": -0.461, "energy_above_hull_meV_per_atom": 82, "cohesive_energy_eV_per_atom": 3.09, "band_gap_eV": 0.0, "states_at_fermi_level_per_eV_per_atom": 0.26, "unenhanced_sommerfeld_coefficient_mJ_per_K2_per_mol_of_atoms": 0.62, "density_g_per_cm3": 6.71, "volume_Å3_per_atom": 23.09, "magnetic_order": "none", "dimensions_of_bonding": 3, "is_polar": false, "nearest_neighbours_Å": {"Zn–In": 2.62, "Y–In": 3.2}, "neighbours": {"Y1": "9 In (4 at 3.20, 4 at 3.44 and 1 at 3.49 Å)", "Y2": "6 In (4 at 3.24 and 2 at 3.27 Å) and 6 Zn (4 at 3.24 and 2 at 3.26 Å)", "Zn": "4 In (1 at 2.62, 2 at 2.71 and 1 at 2.85 Å), 1 Zn at 2.73 Å and 3 Y (2 at 3.24 and 1 at 3.26 Å)", "In1": "6 Zn (4 at 2.71 and 2 at 2.85 Å) and 3 Y (2 at 3.27 and 1 at 3.49 Å)", "In2": "1 Zn at 2.62 Å, 2 In at 2.75 and 2.76 Å and 6 Y (2 at 3.20, 2 at 3.24 and 2 at 3.44 Å)"}, "lowest_mixture_of_other_formulas": [{"formula": "YZnIn", "space_group": "P6_3mc", "share_of_atoms": 0.597, "formation_energy_eV_per_atom": -0.593, "structure_is_by_analogy": true}, {"formula": "YIn3", "space_group": "Pm-3m", "share_of_atoms": 0.306, "formation_energy_eV_per_atom": -0.528, "structure_is_from": "the Materials Project"}, {"formula": "Y2Zn17", "space_group": "R-3m", "share_of_atoms": 0.097, "formation_energy_eV_per_atom": -0.283, "structure_is_from": "the Materials Project"}], "energy_above_that_mixture_meV_per_atom": 82}, "structure": {"cell": {"a": 4.518, "b": 19.822, "c": 7.219}, "sites": [["Y", "4c", 0, 0.0449, 0.25], ["Y", "4c", 0, 0.8401, 0.25], ["Zn", "8f", 0, 0.3092, 0.5609], ["In", "4c", 0, 0.2209, 0.25], ["In", "8f", 0, 0.4339, 0.0586]], "relaxed_in": "r²SCAN", "before_relaxation": {"source": "a guess, made by putting other elements into a known structure and scaling its cell", "space_group": "Cmcm", "cell": {"a": 4.532, "b": 19.597, "c": 7.282}, "sites": [["Y", "4c", 0, 0.0498, 0.25], ["Y", "4c", 0, 0.8429, 0.25], ["Zn", "8f", 0, 0.3147, 0.5622], ["In", "4c", 0, 0.2236, 0.25], ["In", "8f", 0, 0.4398, 0.0707]]}}, "notes_on_the_results": {"notes": ["No lower state came from starting with parallel spins.", "Its electrons could fill whole bands, but these overlap the next by at least 1.57 eV."]}, "run_times": {"relaxation_and_ground_state": ["The learned potential PET-MAD, first guess at the structure, which DFT may not use (14 atoms): 21 s on 4 vCPUs (AMD EPYC).", "r²SCAN single point, 2 runs (14 atoms): 15 s (135 k-points, light settings) and 23 s (36 k-points, spin-polarised) on 4 vCPUs (AMD EPYC).", "r²SCAN single point, 3 runs (14 atoms): from 11 s (288 k-points) to 13 s (135 k-points, spin-polarised, light settings) on 16 vCPUs (AMD EPYC), summing to 36 s.", "r²SCAN relaxation (14 atoms, 120 k-points, 6 steps): 16 s on 16 vCPUs (AMD EPYC).", "r²SCAN single point with band energies (14 atoms, 162 k-points, bands at 152 k-points): 13 s on 16 vCPUs (AMD EPYC).", "Together these used 21 vCPU-minutes."]}}